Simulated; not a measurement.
{"formula": "Li3YAc2Se6", "space_group": "C2/m", "property": "orbital make-up of the electronic states", "method": {"name": "r²SCAN+rVV10, with Löwdin's projections of the states", "program": "our DFT code", "known_error": "In our tests on 61 crystals, our DFT code and VASP agreed within 0.05 eV on a centre and 1 point on a share nine times in ten, but another choice of orbitals often changes a share by 10 to 60% of itself, and typically moves a centre by 0.1 eV, or by 0.3 for an early metal's d and 0.7 for a metal's p."}, "notes": ["Our DFT code projects the states on free atoms' orbitals, made orthogonal by Löwdin's method, and our own script averages over energy, so counts and shares are approximate.", "A shell's centre is the mean energy of the middle 80% of its filled states, over all its element's atoms, and its marks are the means around their 10% and 90% points. Its count includes its share of the bonds, so a formally empty shell has one too.", "The shares of the highest filled and the lowest empty state are means over any states that are degenerate with them. Those within 0.3 eV can differ, since a flatter band nearby can outweigh that state.", "The rest of the states lies in shells that aren't named, such as most elements' outer s, or in no orbital, as between the atoms. Most metals' empty p shells aren't projected on, so their neighbours' counts and shares take in part of that weight.", "The d shells of Y and Ac are wide enough to take in part of the neighbours' states, so their weight in the filled states can be too high.", "The f shell of Ac is empty in the free atom, so its count is mixed in from other states, and its weight in the filled states depends much on the projection.", "r²SCAN puts the empty f levels of Ac too low, so their share of the lowest empty states can be too high.", "These states are calculated without spin–orbit coupling, which would split Se 4p.", "The remaining notes are on the crystal's structure and ground state.", "The gap in r²SCAN+rVV10 is typically 20 to 30% too narrow, by our tests."], "structure": {"cell": {"a": 17.924, "b": 4.244, "c": 7.876, "beta": 90.7}, "sites": [["Li", "2a", 0, 0, 0], ["Li", "4i", 0.3781, 0, 0.774], ["Y", "2c", 0, 0, 0.5], ["Ac", "4i", 0.307, 0, 0.2446], ["Se", "4i", 0.1572, 0, 0.0254], ["Se", "4i", 0.1592, 0, 0.4728], ["Se", "4i", 0.4843, 0, 0.2541]], "relaxed_in": "r²SCAN+rVV10", "starting_structure": "a calculated one from the Alexandria database"}, "values": {"filled_shells": {"Y 4d": {"electrons_per_atom": 1.8, "centre_eV": null, "lower_mark_eV": null, "upper_mark_eV": -1.1}, "Ac 6d": {"electrons_per_atom": 1.9, "centre_eV": null, "lower_mark_eV": null, "upper_mark_eV": -1.1}, "Ac 5f": {"electrons_per_atom": 0.5, "centre_eV": -2.51, "lower_mark_eV": -10.8, "upper_mark_eV": -0.6}, "Se 4p": {"electrons_per_atom": 4.8, "centre_eV": -1.8, "lower_mark_eV": -3.1, "upper_mark_eV": -0.7}}, "shares_within_0.3_eV_of_the_valence_band_top_percent": {"Se 4p": 91, "Ac 5f": 4, "Ac 6d": 2, "Y 4d": 1, "the rest": 3}, "shares_within_0.3_eV_of_the_conduction_band_bottom_percent": {"Ac 6d": 55, "Y 4d": 17, "Se 4p": 10, "Ac 5f": 5, "the rest": 14}, "shares_of_the_highest_filled_state_percent": {"Se 4p": 92, "Ac 5f": 4, "Ac 6d": 1, "Y 4d": 1, "the rest": 2}, "shares_of_the_lowest_empty_state_percent": {"Ac 6d": 54, "Y 4d": 18, "Ac 5f": 4, "Se 4p": 4, "the rest": 19}}, "ground_state": {"method": "r²SCAN+rVV10", "program": "our DFT code", "energy_above_hull_meV_per_atom": 26, "magnetic_order": "none"}, "notes_on_the_results": {"notes": ["Part of Y 4d lies far down, among the s bands, which pull its lower mark down to −10.5 eV, and can pull its centre too, which comes out at −2.83 eV, so neither is given as a value.", "Part of Ac 6d lies far down, among the s bands, which pull its lower mark down to −11.8 eV, and can pull its centre too, which comes out at −3.50 eV, so neither is given as a value.", "Energies are from the valence-band top, and states are counted down to −12 eV, or −17 for Y 4d, Ac 6d and Se 4p. A shell may have gaps between its marks, so its centre is a mean and needn't be a level. Weight in a distant band can pull a mark far out, and the centre too."]}, "run_times": {"this_property": ["Our DFT code, r²SCAN+rVV10 single point with density of states (12 atoms, 144 k-points, 1,372-point k-mesh for the density of states): 69 s on 16 vCPUs (Intel Xeon)."]}}